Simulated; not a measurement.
{"formula": "Ba5Se4S", "space_group": "Immm", "property": "point defect", "of": {"defect": "S on Se's site", "site": ["Se", "4j", 0.5, 0, 0.0996]}, "method": {"name": "r²SCAN+rVV10 supercell at one k-point, searched from several starting structures in PBEsol, corrected for its size, and set against HSE06's band edges", "program": "VASP 6.6.1, with our DFT code for the band edges and the permittivity, and pydefect 0.10.1 for the correction"}, "notes": ["Charges from +2 to −2 were calculated, in a supercell of 50 atoms whose images lie 11.4 Å apart. There, at one mean-value k-point, away from Γ, VASP relaxed 18 defect structures with PBEsol, and then, with r²SCAN+rVV10, the best at each charge that the defect held. A relaxation stops, often at its first step in the second functional, once it is predicted to gain under 4 meV more in the first or 8 meV in the second, and that gain is counted. One that runs out of steps may have up to 50 meV left. The size correction (after Kumagai and Oba) uses a static permittivity of 12.1 to 12.5 by axis. Of two sites it is on the one that is lowest at a charge of 0, by 0.02 eV in PBEsol. Its other charges were started only there, and on another site its levels may differ.", "An electron that might trap itself beside it wasn't sought. Only the nearest neighbours are listed, so longer bonds may be left out. HSE06 often makes so wide a gap too narrow, by a few tenths of an eV or, in the widest, by over 2 eV, so levels may lie further from one edge or both than is given, and one just inside the true gap may be missed. The edges' error also passes into the formation energies of charged states, and of those with a shallow or localised carrier.", "The remaining notes are on the crystal's structure and ground state.", "The gap in r²SCAN+rVV10 is typically 20 to 30% too narrow, by our tests."], "caution": "Some of these results are doubtful; see the notes after them.", "values": {"host_band_gap_eV": 2.84, "stable_charges": [0], "transition_levels": [], "formation_energy_with_fermi_level_at_valence_band_top_eV": {"0": 0.14}, "formation_energy_with_fermi_level_in_mid_gap_eV": 0.14, "growth_for_these_energies": {"favours_the_defect": "most", "chemical_potentials_from_elements_at_0_K_eV": {"S": -0.24, "Se": -0.14}, "in_equilibrium_with": ["solid BaS from the Materials Project", "solid BaSe from the Materials Project"]}}, "structure": {"cell": {"a": 4.64, "b": 6.57, "c": 23.216}, "sites": [["Ba", "2a", 0, 0, 0], ["Ba", "4i", 0, 0, 0.2007], ["Ba", "4i", 0, 0, 0.4036], ["Se", "4j", 0.5, 0, 0.0996], ["Se", "4j", 0.5, 0, 0.3016], ["S", "2d", 0.5, 0, 0.5]], "relaxed_in": "r²SCAN+rVV10", "starting_structure": "a calculated one from the Alexandria database"}, "ground_state": {"method": "r²SCAN+rVV10", "program": "our DFT code", "energy_above_hull_meV_per_atom": 4, "magnetic_order": "none"}, "notes_on_the_results": {"notes": ["Aligned by the mean electrostatic potential, HSE06's valence-band top lies 0.33 eV below r²SCAN+rVV10's, and its conduction-band bottom 0.27 eV above r²SCAN+rVV10's, whose gap is 2.24 eV with the supercell's settings. Unless it is said below, a deep level stays put while those edges move, so its depth changes by that edge's shift.", "The defect is neutral at every Fermi level, with no level in the gap.", "At a charge of 0, it has 6 Ba at 3.22 to 3.25 Å, where Se had 6 Ba at 3.29 Å.", "These energies put the crystal 4 meV per atom above its competing phases of other formulas, which is within the functional's error, so it is taken as level with them, which narrows the chemical potentials' range or fixes them.", "With the Fermi level at the valence-band top, the formation energy is 1.23 eV at a charge of +2. By these runs that charge is never stable, and in a larger cell the defect may not keep it."], "on_the_method": {"known_error": "This sort of defect wasn't checked systematically, but donors' levels deeper than 0.1 eV were 0.4 eV from measured ones on average, and anion vacancies' 0.6 eV; formation energies were 0.5 eV off for Schottky and Frenkel pairs, nearly all in halides, and a like calculation of neutral oxygen vacancies was 0.8 eV off."}}, "run_times": {"this_property": ["Our DFT code, r²SCAN single point, 2 runs (10 atoms): 9 s (25 k-points) and 16 s (120 k-points) on 4 vCPUs (AMD EPYC).", "Our DFT code, r²SCAN single point with band energies, 2 runs (10 atoms, 25 k-points): 10 s (bands at 13 k-points) and 20 s (bands at 59 k-points) on 4 vCPUs (AMD EPYC).", "Our DFT code, HSE06 single point with band energies (10 atoms, 25 k-points, bands at 4 k-points): 1.9 min on 16 vCPUs (Intel Xeon).", "Our DFT code, r²SCAN single point with band energies (10 atoms, 64 k-points, bands at 4 k-points): 31 s on 4 vCPUs (Intel Xeon).", "Our DFT code, r²SCAN DFPT Γ-point phonons, permittivity and Born charges with their ground state (10 atoms, 40 k-points, further k-points of its own for the field's response): 61 s on 16 vCPUs (Intel Xeon).", "pydefect, finite-size charge corrections, 19 runs: 2 to 3 s each on 4 vCPUs, summing to 53 s.", "Its runs, timed or not, include those on the perfect crystal, and any on an element, but not those behind its hull of competing phases."]}}